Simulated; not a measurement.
{"formula": "Ru2VGe", "space_group": "Fm-3m", "property": "cell", "units": {"volume": "Å³ per atom", "a": "Å"}, "notes": ["A calculated cell leaves out zero-point and thermal expansion, unless its method names them.", "The starting structure is a calculated one from the Materials Project, with 4 atoms in the primitive cell.", "Each ground state has the lowest of a few collinear magnetic orders, which needn't be the real crystal's.", "A method without structure_from relaxed the crystal itself. Its time sums all of its runs on this crystal, with any search of magnetic orders. A method with structure_from starts from that ground state, whose runs its time leaves out, and so does one with relaxed_again_from, which then relaxes the crystal by its own method. Runs on elements and free atoms, which many crystals share, are mostly left out too. Machines differ, so like runs' times can differ severalfold. K-points are counted before symmetry."], "calculated": {"learned potentials": [{"method": "MACE-MPA-0 (a learned potential that was trained on PBE), at its own relaxed structure and not DFT's", "program": "UPET 0.3.1; MACE 0.3.16; ASE 3.30", "calculation": "a look by learned potentials", "values": {"volume": 13.68}, "vCPU_hours": 0.49, "longest_run": "The learned potentials MACE-MPA-0, PET-MAD, PET-OMat and PET-OMATPES, relaxation in each (40 atoms): 77 s on 4 vCPUs (Intel Xeon)", "time_is_shared_with": ["PET-OMATPES", "PET-OMat"]}, {"method": "PET-OMat (a learned potential that was trained on PBE), at its own relaxed structure and not DFT's", "program": "UPET 0.3.1; MACE 0.3.16; ASE 3.30", "calculation": "a look by learned potentials", "values": {"volume": 13.68}, "vCPU_hours": 0.49, "longest_run": "The learned potentials MACE-MPA-0, PET-MAD, PET-OMat and PET-OMATPES, relaxation in each (40 atoms): 77 s on 4 vCPUs (Intel Xeon)", "time_is_shared_with": ["PET-OMATPES", "MACE-MPA-0"]}, {"method": "PET-OMATPES (a learned potential that was trained on r²SCAN), at its own relaxed structure and not DFT's", "program": "UPET 0.3.1; MACE 0.3.16; ASE 3.30", "calculation": "a look by learned potentials", "values": {"volume": 13.44}, "vCPU_hours": 0.49, "longest_run": "The learned potentials MACE-MPA-0, PET-MAD, PET-OMat and PET-OMATPES, relaxation in each (40 atoms): 77 s on 4 vCPUs (Intel Xeon)", "time_is_shared_with": ["PET-OMat", "MACE-MPA-0"]}], "the local density approximation": [{"method": "LDA", "program": "our DFT code", "values": {"volume": 12.89, "a": 5.909}, "magnetic_order": "antiferromagnetic", "vCPU_hours": 0.27, "longest_run": "Our DFT code, LDA relaxation (8 atoms, 2,048 k-points, spin-polarised, 4 steps): 25 s on 16 vCPUs (AMD EPYC)"}], "GGAs": [{"method": "AM05", "program": "VASP 6.6.1", "values": {"volume": 13.11, "a": 5.942}, "magnetic_order": "antiferromagnetic"}, {"method": "BLYP", "program": "our DFT code", "values": {"volume": 14.31, "a": 6.118}, "magnetic_order": "ferromagnetic", "vCPU_hours": 0.36, "longest_run": "Our DFT code, BLYP single point (8 atoms, 2,048 k-points, spin-polarised): 38 s on 16 vCPUs (Intel Xeon)"}, {"method": "PBE", "program": "VASP 6.6.1", "values": {"volume": 13.68, "a": 6.027}, "magnetic_order": "ferromagnetic, undecided"}, {"method": "PBE", "program": "our DFT code", "values": {"volume": 13.67, "a": 6.025}, "magnetic_order": "ferromagnetic, undecided", "vCPU_hours": 0.29, "longest_run": "Our DFT code, PBE relaxation (8 atoms, 2,048 k-points, spin-polarised, 4 steps): 32 s on 16 vCPUs (Intel Xeon)"}, {"method": "PBEsol", "program": "our DFT code", "values": {"volume": 13.19, "a": 5.953}, "magnetic_order": "antiferromagnetic", "vCPU_hours": 0.41, "longest_run": "Our DFT code, PBEsol single point (16 atoms, 256 k-points, spin-polarised, light settings): 38 s on 16 vCPUs (Intel Xeon)"}, {"method": "PBEsol", "program": "VASP 6.6.1", "values": {"volume": 13.19, "a": 5.954}, "magnetic_order": "antiferromagnetic, undecided"}, {"method": "revPBE", "program": "our DFT code", "values": {"volume": 13.84, "a": 6.051}, "magnetic_order": "ferromagnetic, undecided", "vCPU_hours": 0.26, "longest_run": "Our DFT code, revPBE relaxation (8 atoms, 2,048 k-points, spin-polarised, 4 steps): 19 s on 16 vCPUs (AMD EPYC)"}, {"method": "RPBE", "program": "our DFT code", "values": {"volume": 13.91, "a": 6.061}, "magnetic_order": "ferromagnetic", "vCPU_hours": 0.27, "longest_run": "Our DFT code, RPBE relaxation (4 atoms, 16×16×16 k-mesh, spin-polarised, 4 steps): 25 s on 4 vCPUs (Intel Xeon)"}], "GGAs with dispersion forces": [{"method": "BEEF-vdW", "program": "VASP 6.6.1", "values": {"volume": 13.77, "a": 6.039}, "magnetic_order": "ferromagnetic, undecided"}, {"method": "optB86b-vdW", "program": "VASP 6.6.1", "values": {"volume": 13.43, "a": 5.989}, "magnetic_order": "ferromagnetic, undecided"}, {"method": "optB88-vdW", "program": "VASP 6.6.1", "values": {"volume": 13.67, "a": 6.025}, "magnetic_order": "ferromagnetic, undecided"}, {"method": "PBE+D3", "program": "our DFT code", "values": {"volume": 13.24, "a": 5.962}, "magnetic_order": "antiferromagnetic, undecided", "vCPU_hours": 0.23, "longest_run": "Our DFT code, PBE+D3 single point (8 atoms, 2,048 k-points, spin-polarised): 19 s on 4 vCPUs (AMD EPYC)"}, {"method": "rev-vdW-DF2", "program": "VASP 6.6.1", "values": {"volume": 13.46, "a": 5.994}, "magnetic_order": "ferromagnetic, undecided"}, {"method": "revPBE+D3", "program": "our DFT code", "values": {"volume": 13.04, "a": 5.931}, "magnetic_order": "antiferromagnetic, undecided", "vCPU_hours": 0.39, "longest_run": "Our DFT code, revPBE+D3 single point (16 atoms, 256 k-points, spin-polarised, light settings): 27 s on 16 vCPUs (Intel Xeon)"}, {"method": "rVV10", "program": "VASP 6.6.1", "values": {"volume": 13.97, "a": 6.069}, "magnetic_order": "ferromagnetic, undecided"}, {"method": "vdW-DF-cx", "program": "VASP 6.6.1", "values": {"volume": 13.25, "a": 5.963}, "magnetic_order": "antiferromagnetic, undecided"}, {"method": "vdW-DF2", "program": "VASP 6.6.1", "values": {"volume": 14.69, "a": 6.172}, "magnetic_order": "ferromagnetic"}, {"method": "vdW-DF3-opt2", "program": "VASP 6.6.1", "values": {"volume": 13.41, "a": 5.986}, "magnetic_order": "antiferromagnetic, undecided"}], "meta-GGAs": [{"method": "LAK", "program": "VASP 6.6.1", "values": {"volume": 13.85, "a": 6.052}, "magnetic_order": "antiferromagnetic"}, {"method": "OFR2", "program": "VASP 6.6.1", "values": {"volume": 13.25, "a": 5.963}, "magnetic_order": "ferromagnetic, undecided"}, {"method": "revTPSS", "program": "VASP 6.6.1", "values": {"volume": 13.25, "a": 5.962}, "magnetic_order": "ferromagnetic, undecided"}, {"method": "r²SCAN", "program": "our DFT code", "values": {"volume": 13.38, "a": 5.983}, "magnetic_order": "ferromagnetic, undecided", "vCPU_hours": 0.3, "longest_run": "Our DFT code, r²SCAN single point (16 atoms, 216 k-points, spin-polarised, light settings): 21 s on 4 vCPUs (AMD EPYC)"}, {"method": "r²SCAN", "program": "VASP 6.6.1", "values": {"volume": 13.39, "a": 5.983}, "magnetic_order": "ferromagnetic, undecided"}, {"method": "r²SCAN", "program": "ABINIT 10.8.3", "values": {"volume": 13.46, "a": 5.994}, "magnetic_order": "antiferromagnetic, undecided"}, {"method": "r²SCAN+D3", "program": "our DFT code", "values": {"volume": 13.21, "a": 5.956}, "magnetic_order": "ferromagnetic, undecided", "vCPU_hours": 0.33, "longest_run": "Our DFT code, r²SCAN+D3 single point (16 atoms, 216 k-points, spin-polarised, light settings): 32 s on 4 vCPUs (Intel Xeon)"}, {"method": "r²SCAN+D4", "program": "our DFT code", "values": {"volume": 13.3, "a": 5.97}, "magnetic_order": "ferromagnetic, undecided", "vCPU_hours": 0.41, "longest_run": "Our DFT code, r²SCAN+D4 single point (8 atoms, 2,048 k-points, spin-polarised): 36 s on 16 vCPUs (Intel Xeon)"}, {"method": "r²SCAN+rVV10", "program": "our DFT code", "values": {"volume": 13.28, "a": 5.967}, "magnetic_order": "ferromagnetic", "vCPU_hours": 0.43, "longest_run": "Our DFT code, r²SCAN+rVV10 relaxation (8 atoms, 2,048 k-points, spin-polarised, 4 steps): 21 s on 16 vCPUs (AMD EPYC)"}, {"method": "SCAN", "program": "VASP 6.6.1", "values": {"volume": 13.25, "a": 5.963}, "magnetic_order": "antiferromagnetic, undecided"}], "hybrid functionals": [{"method": "B3LYP", "program": "our DFT code", "values": {"volume": 13.82, "a": 6.047}, "magnetic_order": "antiferromagnetic", "vCPU_hours": 7.0, "longest_run": "Our DFT code, B3LYP relaxation (8 atoms, 216 k-points, spin-polarised, 5 steps): 9.9 min on 16 vCPUs (Intel Xeon)"}, {"method": "HSE06", "program": "our DFT code", "values": {"volume": 13.27, "a": 5.966}, "magnetic_order": "antiferromagnetic", "vCPU_hours": 6.5, "longest_run": "Our DFT code, HSE06 relaxation (8 atoms, 216 k-points, spin-polarised, 4 steps): 11 min on 16 vCPUs (Intel Xeon)"}, {"method": "HSE06+D3", "program": "our DFT code", "values": {"volume": 12.8, "a": 5.894}, "magnetic_order": "antiferromagnetic", "vCPU_hours": 4.8, "longest_run": "Our DFT code, HSE06+D3 relaxation (8 atoms, 216 k-points, spin-polarised, 6 steps): 7.3 min on 16 vCPUs (Intel Xeon)"}, {"method": "HSEsol", "program": "our DFT code", "values": {"volume": 13.0, "a": 5.925}, "magnetic_order": "antiferromagnetic", "vCPU_hours": 7.4, "longest_run": "Our DFT code, HSEsol relaxation (8 atoms, 216 k-points, spin-polarised, 6 steps): 14 min on 16 vCPUs (Intel Xeon)"}, {"method": "PBE0", "program": "our DFT code", "values": {"volume": 13.28, "a": 5.967}, "magnetic_order": "antiferromagnetic", "vCPU_hours": 5.8, "longest_run": "Our DFT code, PBE0 single point (8 atoms, 216 k-points, spin-polarised): 5.2 min on 16 vCPUs (Intel Xeon)"}, {"method": "r²SCAN0", "program": "our DFT code", "values": {"volume": 13.14, "a": 5.946}, "magnetic_order": "antiferromagnetic", "vCPU_hours": 5.7, "longest_run": "Our DFT code, r²SCAN0 relaxation (8 atoms, 216 k-points, spin-polarised, 5 steps): 5.5 min on 16 vCPUs (Intel Xeon)"}, {"method": "r²SCANh", "program": "our DFT code", "values": {"volume": 13.3, "a": 5.971}, "magnetic_order": "antiferromagnetic", "vCPU_hours": 5.6, "longest_run": "Our DFT code, r²SCANh relaxation (8 atoms, 216 k-points, spin-polarised, 4 steps): 9.2 min on 16 vCPUs (Intel Xeon)"}]}, "without_a_value": [{"methods": ["PBE+U in our DFT code"], "why": "Our set-up doesn't run it: PBE+U's Hubbard U and elements' energies were fitted to oxides, and don't hold in an alloy."}, {"methods": ["MS2 in VASP"], "why": "It gave no result. The electrons settled in another state when the bands were calculated."}, {"methods": ["r²SCAN-L in VASP"], "why": "It gave no result. The electrons did not reach self-consistency."}]}